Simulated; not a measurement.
{"formula": "CdUO2(TeO3)2", "space_group": "C2/m", "property": "orbital make-up of the electronic states", "method": {"name": "r²SCAN+rVV10, with Löwdin's projections of the states", "program": "our DFT code", "known_error": "In our tests on 61 crystals, our DFT code and VASP agreed within 0.05 eV on a centre and 1 point on a share nine times in ten, but another choice of orbitals often changes a share by 10 to 60% of itself, and typically moves a centre by 0.1 eV, or by 0.3 for an early metal's d and 0.7 for a metal's p."}, "notes": ["Our DFT code projects the states on free atoms' orbitals, made orthogonal by Löwdin's method, and our own script averages over energy, so counts and shares are approximate.", "A shell's centre is the mean energy of the middle 80% of its filled states, over all its element's atoms, and its marks are the means around their 10% and 90% points. Its count includes its share of the bonds, so a formally empty shell has one too.", "What a shell has below the lowest energy that is counted, as in the 2s bands of N, O and F, is left out, so its count can be short.", "In our tests against measurement (in arXiv:1505.05245 and arXiv:2007.11150), r²SCAN put the d states of Zn and Cd 1.6 to 3.2 eV too high.", "Energies are from the valence-band top, and states are counted down to −12 eV, or −17 for Cd 4d and Te 5s. A shell may have gaps between its marks, so its centre is a mean and needn't be a level. Weight in a distant band can pull a mark far out, and the centre too.", "In reality the 5f states of U are much changed by spin–orbit coupling and by correlation, which are left out, so their figures are only a rough guide.", "The shares of the highest filled and the lowest empty state are means over any states that are degenerate with them. Those within 0.3 eV can differ, since a flatter band nearby can outweigh that state.", "The rest of the states lies in shells that aren't named, such as most elements' outer s, or in no orbital, as between the atoms. Most metals' empty p shells aren't projected on, so their neighbours' counts and shares take in part of that weight.", "The d shell of U is wide enough to take in part of the neighbours' states, so its weight in the filled states can be too high.", "These states are calculated without spin–orbit coupling, which would split Te 5p.", "The remaining notes are on the crystal's structure and ground state.", "Where empty 5f levels set the gap, that in r²SCAN+rVV10 can be far narrower than a hybrid functional's, and we haven't tested it against measurement.", "With spin–orbit coupling a gap in r²SCAN+rVV10 is usually too narrow, so it needn't be nearer the real one than the gap without."], "values": {"filled_shells": {"Cd 4d": {"electrons_per_atom": 9.9, "centre_eV": -6.56, "lower_mark_eV": -6.8, "upper_mark_eV": -5.0}, "U 6d": {"electrons_per_atom": 1.7, "centre_eV": -3.67, "lower_mark_eV": -5.5, "upper_mark_eV": -2.0}, "U 5f": {"electrons_per_atom": 2.6, "centre_eV": -1.97, "lower_mark_eV": -3.9, "upper_mark_eV": -0.6}, "Te 5s": {"electrons_per_atom": 1.4, "centre_eV": -7.95, "lower_mark_eV": -9.8, "upper_mark_eV": -1.0}, "Te 5p": {"electrons_per_atom": 1.9, "centre_eV": -4.01, "lower_mark_eV": -5.7, "upper_mark_eV": -1.2}, "O 2p": {"electrons_per_atom": 4.8, "centre_eV": -2.59, "lower_mark_eV": -5.4, "upper_mark_eV": -1.0}}, "shares_within_0.3_eV_of_the_valence_band_top_percent": {"O 2p": 59, "U 5f": 15, "Te 5p": 9, "Te 5s": 7, "Cd 4d": 3, "U 6d": 1, "the rest": 6}, "shares_within_0.3_eV_of_the_conduction_band_bottom_percent": {"U 5f": 96, "O 2p": 1, "Te 5p": 1, "the rest": 1}, "shares_of_the_highest_filled_state_percent": {"O 2p": 55, "U 5f": 19, "Te 5p": 10, "Te 5s": 7, "Cd 4d": 3, "the rest": 5}, "shares_of_the_lowest_empty_state_percent": {"U 5f": 98, "Te 5p": 1, "the rest": 1}}, "structure": {"cell": {"a": 12.917, "b": 6.014, "c": 5.042, "beta": 110.33}, "sites": [["Cd", "2a", 0, 0, 0], ["U", "2d", 0, 0.5, 0.5], ["Te", "4i", 0.2013, 0, 0.7315], ["O", "4i", 0.1639, 0, 0.3435], ["O", "4i", 0.4141, 0, 0.7151], ["O", "8j", 0.1017, 0.2214, 0.7729]], "relaxed_in": "r²SCAN+rVV10", "starting_structure": "a calculated one from the Alexandria database"}, "ground_state": {"method": "r²SCAN+rVV10", "program": "our DFT code", "energy_above_hull_meV_per_atom": 36, "magnetic_order": "none"}, "run_times": {"this_property": ["Our DFT code, r²SCAN+rVV10 single point with density of states (12 atoms, 150 k-points, 1,452-point k-mesh for the density of states): 39 s on 16 vCPUs (Intel Xeon)."]}}